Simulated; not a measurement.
{"formula": "Zr3RuO", "space_group": "Cmcm", "property": "dilute substitutional solute", "of": {"solute": "Ga"}, "method": {"name": "r²SCAN supercell, relaxed in a fixed cell and corrected for its strain", "program": "dft", "known_error": "In pure non-magnetic metals, plain r²SCAN missed 22 measured heats of solution by 0.13 eV on average and up to 0.5, 32 changes of volume by 0.6 Å³ and up to 3.8, with transition metals' the worst, and 18 bindings with a vacancy by 0.07 eV and up to 0.2, and all three heats at saturation were 0.3 to 0.7 eV too high; no compound was checked."}, "notes": ["One atom of Ga took the place of one of Ru or Zr or O in a supercell of 60 atoms that repeats every 9.9 Å, and the atoms were relaxed in the fixed cell. Each of four unlike sites was calculated.", "An element's sites are numbered in the order in which the structure lists them."], "values": {"replaces": "Ru", "heat_of_solution_from_its_element_eV": -1.22, "chemical_potential_of_the_replaced_atom_for_that_heat_from_its_element_eV": -1.31, "heat_of_solution_at_saturation_eV": 0.21, "change_of_volume_Å3_per_solute_atom": 1.2}, "structure": {"cell": {"a": 3.296, "b": 11.431, "c": 8.915}, "sites": [["Zr", "4c", 0, 0.0573, 0.25], ["Zr", "8f", 0, 0.3645, 0.0596], ["Ru", "4c", 0, 0.7464, 0.25], ["O", "4a", 0, 0, 0]], "relaxed_in": "r²SCAN", "starting_structure": "a calculated one from the Open Quantum Materials Database"}, "ground_state": {"method": "r²SCAN", "program": "dft", "energy_above_hull_meV_per_atom": 50, "magnetic_order": "none"}, "notes_on_the_results": {"notes": ["Its heat of solution on Ru is −1.22 eV, counted from α-Ga (space group Cmce), so dissolving it gives off heat. By these energies the host lies above a mixture of other phases, and so can't grow in equilibrium. The conditions that those would set stand in for its growth, and of them the one that favours the solute most is taken, with a chemical potential, counted from the element at 0 K, of −1.31 eV for Ru, in equilibrium with solid Zr₂O from OQMD, solid ZrRu from the Materials Project and solid Zr₃O from the Materials Project. The heat would be 0.53 eV on Zr2, 0.83 eV on Zr1 and 1.40 eV on O, in the growth that favours each. So those differences needn't be site preferences. The Ga prefers the site of Ru to that of Zr2 by 1.77 eV where the host is grown poorest in Ru or O, and the site of Ru to that of Zr2 by 1.74 eV where it is poorest in Zr. At saturation the heat on Ru is 0.21 eV, with chemical potentials, counted from the elements at 0 K, of −1.42 eV for Ga and −1.29 eV for Ru, in equilibrium with solid Zr₂O from OQMD, solid ZrRu from the Materials Project and solid Zr₃GaO from Alexandria. That heat depends on how stable solid Zr₂O and solid Zr₃GaO really are, for which only a predicted structure was used. The higher the heat at saturation, the less dissolves. The host lies 50 meV per atom above its competing phases of other formulas, and is taken as level with them for the chemical potentials, which is a convention: setting them by the host and some of those phases could move a heat by many times that much.", "With the Ga on Ru, relaxing moves the nearest atoms: 8 Zr by between 0.07 Å inwards and 0.10 Å outwards. The Ga ends 0.10 Å off the site, and as nearest neighbours has 8 Zr at 2.74 to 2.93 Å. By the cell's stress and the host's bulk modulus, each atom of Ga would swell the crystal by 1.2 Å³, or 7% of a mean atom's volume. This state has no moments, and no run started with one on the solute.", "On Zr2 the Ga would change the volume by −1.9 Å³, ends 0.55 Å off the site, and has 3 Ru at 2.54 to 2.86 Å, 2 Zr at 2.88 Å and 2 O at 2.93 Å. On Zr1 it would change the volume by −2.0 Å³, and has 2 Ru at 2.60 Å and 2 O at 2.61 Å. On O it would change the volume by +19.0 Å³, and has 6 Zr at 2.55 to 2.58 Å.", "No site between the atoms was calculated. Each cell was relaxed again after the Ga had been pushed 0.3 Å off its place, so that no symmetry could hold it. That gained no more than 0.02 eV. A lower form may still have been missed. Zero-point motion and the entropy of vibrations are left out."]}, "run_times": {"this_property": ["Choice of a supercell: 3 s on 16 vCPUs (AMD EPYC).", "r²SCAN single point (10 atoms, 864 k-points): 19 s on 4 vCPUs (AMD EPYC 9R45).", "r²SCAN single point, 10 runs: from 13 s (10 atoms, 864 k-points) to 2.5 min (60 atoms, 144 k-points) on 16 vCPUs, summing to 12 min.", "r²SCAN relaxation in a fixed cell, 12 runs (60 atoms, 16 k-points): from 28 s to 70 s (both of those: 6 steps) on 16 vCPUs, summing to 8.9 min.", "Together these used 5.5 vCPU-hours.", "Its runs, timed or not, include those on the perfect crystal, but not any shared ones behind its elements' energies and its competing phases."]}}